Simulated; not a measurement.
{"formula": "CaLaAg4Si4", "space_group": "P4/mmm", "property": "Bader charges", "method": {"name": "r²SCAN, with Bader's analysis of the density", "program": "our DFT code", "known_error": "In our tests on over 100 crystals, our DFT code's and VASP's mean charges of an element differed by 0.01 e in the median, and by about 0.3 e at most, in perchlorates, where our DFT code's match a calculation with all the electrons."}, "notes": ["Sites are numbered by element in the order of the structure's list, and are given only where an element's atoms differ by 0.05 e or more.", "A Bader charge is not an oxidation state: in a salt it's usually smaller, and in an alloy it also counts how the atoms share the space.", "Our own script averages the atoms' charges, and gives any maximum of the density on a bond between two like atoms of a non-metal or metalloid to those atoms.", "Electrons between the atoms, as in an electride, count as an atom's unless the density has a maximum there."], "structure": {"cell": {"a": 4.279, "c": 10.598}, "sites": [["Ca", "1a", 0, 0, 0], ["La", "1d", 0.5, 0.5, 0.5], ["Ag", "4i", 0, 0.5, 0.2454], ["Si", "2g", 0, 0, 0.3902], ["Si", "2h", 0.5, 0.5, 0.1083]], "relaxed_in": "r²SCAN", "starting_structure": "a calculated one, made by putting other elements into a structure from the Materials Project or the Crystallography Open Database and relaxing it with the learned potential PET-OMat"}, "values": {"mean_charges_e": {"Ca": 1.43, "La": 1.53, "Ag": -0.35, "Si": -0.39}, "charges_of_unlike_sites_e": {"Si1": -0.44, "Si2": -0.34}, "mean_basin_volumes_Å3": {"Ca": 13.9, "La": 21.8, "Ag": 19.9, "Si": 19.6}}, "ground_state": {"method": "r²SCAN", "program": "our DFT code", "energy_above_hull_meV_per_atom": 2, "magnetic_order": "none"}, "run_times": {"this_property": ["Our DFT code, r²SCAN single point with Bader charges (10 atoms, 432 k-points): 23 s on 4 vCPUs (AMD EPYC)."]}}